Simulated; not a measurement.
{"material": "amorphous Si₈₃Ba₁₇ oxide", "nominal_atomic_percent": {"Ba": 6.01, "O": 64.66, "Si": 29.33}, "how_its_cells_were_made": "The learned potential PET-MAD-S 1.6 cooled 6 melts of about 99 atoms (starting temperature 4300 to 4500 K) at 94 to 98 K/ps, with its pressure corrected to DFT's, to 45% of their starting temperature, and then to 300 K in a few ps. VASP, in r²SCAN+rVV10 without spin, then relaxed each glass's atoms and volume at 0 K. Springs kept the hot anions from pairing. So fast a quench leaves more disorder than a real glass has, and the composition may really crystallise or unmix.", "cell": "Number 2 of 6. One cell's values scatter about the glass's.", "atoms_in_the_cell": {"Ba": 6, "O": 64, "Si": 29}, "structure": {"method": "A learned potential's quench, last relaxed in r²SCAN+rVV10 by our DFT code.", "cubic_cell_side_angstrom": 11.588, "positions_angstrom": {"Ba": [[7.07, 8.28, 1.6], [5.96, 0.94, 9.46], [10.62, 4.92, 0.65], [2.14, 2.16, 8.24], [4.71, 6.92, 8.71], [9.69, 6.23, 4.18]], "O": [[2.69, 8.14, 10.53], [0.88, 1.97, 5.45], [3.11, 5.58, 2.18], [3.67, 9.23, 6.61], [8.47, 9.96, 6.06], [7.69, 6.22, 8.69], [10.46, 11.22, 0.25], [4.82, 2.59, 7.88], [3.95, 8.66, 3.97], [10.99, 11.45, 6.13], [1.51, 8.9, 2.75], [3.51, 1.04, 10.01], [10.35, 1.33, 3.99], [9.35, 8.35, 8.83], [5.25, 0.87, 3.37], [7.91, 10.34, 0.65], [5.76, 2.52, 5.34], [5.26, 8.46, 10.82], [6.96, 8.54, 7.59], [1.63, 4.04, 4.0], [1.19, 11.25, 10.42], [3.62, 11.43, 5.23], [0.84, 3.48, 1.41], [11.45, 9.09, 7.39], [2.26, 11.36, 7.57], [1.95, 3.44, 10.65], [6.45, 3.2, 2.89], [5.57, 5.12, 1.33], [10.11, 2.35, 6.37], [8.21, 8.21, 4.02], [3.63, 5.45, 11.17], [10.53, 10.6, 9.31], [10.59, 9.09, 4.94], [2.74, 1.68, 3.57], [5.03, 4.8, 6.35], [2.98, 4.98, 8.66], [1.46, 9.94, 5.46], [0.94, 6.42, 3.3], [3.8, 8.51, 1.44], [2.11, 1.19, 0.63], [5.78, 5.55, 3.89], [7.99, 5.42, 2.39], [8.99, 10.68, 3.56], [10.53, 7.68, 2.33], [10.88, 1.51, 10.0], [0.1, 8.29, 9.94], [9.92, 4.48, 8.05], [3.22, 2.99, 5.83], [7.95, 4.04, 6.82], [3.47, 10.48, 11.46], [5.13, 7.25, 5.84], [8.92, 6.71, 6.75], [9.28, 3.54, 10.81], [8.7, 2.12, 8.62], [6.55, 11.19, 7.55], [1.15, 5.93, 10.32], [8.88, 1.01, 1.81], [3.57, 3.29, 1.09], [5.98, 9.67, 5.39], [7.74, 1.33, 4.18], [0.92, 7.39, 0.75], [3.3, 10.83, 2.68], [8.43, 0.97, 10.86], [3.23, 5.91, 4.72]], "Si": [[3.87, 8.92, 11.42], [9.19, 3.08, 7.44], [2.23, 5.46, 3.52], [2.44, 4.91, 10.13], [4.0, 4.85, 1.05], [6.96, 9.99, 6.67], [2.04, 2.81, 0.64], [11.53, 9.91, 5.99], [1.23, 7.49, 10.77], [3.1, 9.23, 2.71], [10.99, 1.33, 5.46], [2.72, 10.57, 6.32], [4.8, 5.83, 5.13], [6.54, 4.8, 2.62], [9.0, 9.45, 4.6], [4.76, 3.17, 6.43], [11.21, 11.55, 10.44], [2.62, 0.21, 11.02], [8.98, 0.69, 3.37], [8.22, 7.66, 7.96], [10.8, 9.1, 8.86], [0.51, 7.7, 2.3], [3.74, 0.4, 3.72], [2.13, 2.67, 4.67], [4.67, 8.75, 5.42], [6.29, 1.98, 3.94], [8.59, 5.34, 7.61], [8.87, 11.56, 0.53], [9.35, 2.12, 10.16]]}}, "density": {"method": "The volume that VASP's r²SCAN+rVV10 gave after the learned potential's quench.", "known_error": "It was 4% from the measured density (root mean square) in 45 oxide glasses and dense films.", "g_per_cm3": 2.84}, "thermal_conductivity": {"method": "Calculated by the harmonic theory of Allen and Feldman, in r²SCAN+rVV10 without spin, by our plane-wave PAW DFT code. That relaxed the cell's atoms again at its volume, to 0.003 eV/Å, and found its force constants by perturbation theory, at 500 eV and Γ. They were interpolated to 4×4×4 wavevectors, with the long-ranged forces of the Born charges. A mode's diffusivity sums its couplings to the others by the heat flux, and we gave that sum's delta function a Gaussian's standard deviation of 1.4 meV, which is four spacings of the lower half of the modes. The modes have Bose–Einstein statistics, and the structure is frozen at every temperature. Anharmonicity, the long free paths of sound waves, any electrons' heat and a film's interfaces are left out.", "known_error": "It usually reads low, and it failed its check on films. For about 55 bulk oxide glasses at room temperature, it gave a median 0.8 of the measured value, and 0.65 to 1.1 for eight in ten. About a quarter of those were measured as diffusivities, which we multiplied by our own heat capacities. For 19 oxide and nitride films the median was 0.8 too, but that range was 0.5 to 1.6, and it predicted the changes between one laboratory's films no better than assuming none. In–Zn and In–Ga–Zn oxides read 0.45 to 0.75, and no oxide of Hf or Zr could be checked. Other temperatures are nearly unchecked, and the cold values can be much lower still, as Si₃N₄'s was at 100 K.", "at_300_k_w_per_m_k": 0.638, "along_x_y_and_z_at_300_k_w_per_m_k": [0.582, 0.767, 0.565], "by_temperature_w_per_m_k": {"100 K": 0.328, "150 K": 0.445, "200 K": 0.528, "250 K": 0.59, "300 K": 0.638, "400 K": 0.705, "500 K": 0.749, "600 K": 0.778}}, "dielectric_response": {"method": "Perturbation theory in r²SCAN+rVV10 by our DFT code, on a shifted 2×2×2 mesh, with the ions' part from the harmonic modes at Γ. One soft mode can dominate that part in a cell.", "known_error": "These weren't themselves checked against measurements. In 356 oxide cells both constants were a median 2% above those of a method in VASP, whose static constant erred by about 25% against measured oxides. That one was 1.6 to 1.8 times too high for five of nine films with much La or Zr, and only 0.4 to 0.6 of the four highest measured constants, those of Nb₂O₅, SrTa₂O₆, LaLuO₃ and a bismuth borate.", "electronic_dielectric_constant": 2.33, "static_dielectric_constant": 6.19, "mean_born_charges_e": {"Ba": 2.56, "O": -1.66, "Si": 3.14}}, "run_times": ["r²SCAN+rVV10 relaxation, perturbation theory with a field and Allen–Feldman sums in our DFT code (99 atoms): 477 s on 16 vCPUs (AMD EPYC)."]}